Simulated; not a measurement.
{"formula": "Ce3Ag4Ge4", "space_group": "Immm", "property": "magnetic ground state among collinear orders", "method": {"name": "r²SCAN", "program": "dft", "known_error": "On compounds of Ce, Yb and the actinides in our tests, it told rightly whether a magnet has a net moment or is an antiferromagnet in 29 of 41, and gave moments to 30 of 43 that have no magnetic order."}, "notes": ["The moments are spins alone, and a site's is that within a sphere whose radius is about 0.4 of its atom's shortest bond.", "A label such as Ce1 counts that element's sites, in the structure's order.", "r²SCAN leaves the 4f electron of trivalent Ce at the Fermi level, which can make an insulator a metal. A partly filled 4f shell has several states in r²SCAN, and a calculation can end in one that is up to 0.1 eV per atom above the lowest.", "r²SCAN can give a metal moments that are too large, or that the real one lacks, and can choose the wrong order.", "The moment on Ce is the spin alone, without the orbital moment, which opposes the spin and is usually larger."], "caution": "Some of these results are doubtful; see the notes after them.", "structure": {"cell": {"a": 4.482, "b": 7.152, "c": 14.836}, "sites": [["Ce", "2a", 0, 0, 0], ["Ce", "4j", 0.5, 0, 0.3698], ["Ag", "8l", 0, 0.3065, 0.3332], ["Ge", "4h", 0, 0.1785, 0.5], ["Ge", "4i", 0, 0, 0.2166]], "relaxed_in": "r²SCAN", "starting_structure": "a calculated one from the Materials Project"}, "values": {"magnetic_order": "antiferromagnetic", "kind_of_order_is_decided_in_this_method": false, "net_moment_μB_per_formula_unit": 0.0, "site_moments_μB": {"Ce1": [1.04, -1.04], "Ce2": [0.95, -0.95]}, "list_of_orders": [{"order": "the ground state's order (spins opposed in all of the Ce2–Ce2 pairs at 3.86 Å, half of the Ce1–Ce2 pairs at 4.06 Å and all of the Ce1–Ce1 pairs at 4.48 Å)", "energy_meV_per_magnetic_atom": -23}, {"order": "spins opposed in none of the Ce2–Ce2 pairs at 3.86 Å, none of the Ce1–Ce2 pairs at 4.06 Å and all of the Ce1–Ce1 pairs at 4.48 Å", "energy_meV_per_magnetic_atom": -0.7}, {"order": "parallel spins", "energy_meV_per_magnetic_atom": 0}]}, "ground_state": {"method": "r²SCAN", "program": "dft", "energy_above_hull_meV_per_atom": 0}, "notes_on_the_results": {"notes": ["By their coarse meshes of k-points, the list's energies can be several meV off.", "One compound that might be among its lowest competing phases, Ce₁₁Ag₁₂Ge₁₆ (structure by analogy, space group Immm, with 39 atoms in its primitive cell), went uncalculated, so the energy above the hull may be too low.", "The magnetic order is undecided, since the lowest states are too close to rank with confidence. One of them has a net moment of 3.0 μB per formula unit, and the values are for another. Spins are opposed in all of the Ce2–Ce2 pairs at 3.86 Å and in half of the Ce1–Ce2 pairs at 4.06 Å.", "This is the lowest state found from 13 collinear starts. The list's distances and energies, per Ce, are from rougher runs with fewer k-points, on the structure relaxed from parallel spins. With the full k-points, and relaxed only where that promised a gain, this state lies 0.4 meV per Ce below parallel spins. Relaxing this order promised next to no gain, so its structure is the one to which the parallel start relaxed. The list leaves out further states, from +0.9 up.", "The list's differences are far larger than the final runs', so its states probably have other fillings of the orbitals, and those differences aren't couplings of the spins."]}}